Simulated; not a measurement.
{"formula": "Rb4CaU3S12", "space_group": "Im-3m", "property": "orbital make-up of the electronic states", "method": {"name": "r²SCAN+rVV10, with Löwdin's projections of the states", "program": "our DFT code", "known_error": "In our tests on 61 crystals, our DFT code and VASP agreed within 0.05 eV on a centre and 1 point on a share nine times in ten, but another choice of orbitals often changes a share by 10 to 60% of itself, and typically moves a centre by 0.1 eV, or by 0.3 for an early metal's d and 0.7 for a metal's p."}, "notes": ["Our DFT code projects the states on free atoms' orbitals, made orthogonal by Löwdin's method, and our own script averages over energy, so counts and shares are approximate.", "A shell's centre is the mean energy of the middle 80% of its filled states, over all its element's atoms, and its marks are the means around their 10% and 90% points. Its count includes its share of the bonds, so a formally empty shell has one too.", "Energies are from the valence-band top, and states are counted down to −12 eV, or −17 for Rb 4p, U 6d and S 3p. A shell may have gaps between its marks, so its centre is a mean and needn't be a level. Weight in a distant band can pull a mark far out, and the centre too.", "In reality the 5f states of U are much changed by spin–orbit coupling and by correlation, which are left out, so their figures are only a rough guide.", "The shares of the highest filled and the lowest empty state are means over any states that are degenerate with them. Those within 0.3 eV can differ, since a flatter band nearby can outweigh that state.", "The rest of the states lies in shells that aren't named, such as most elements' outer s, or in no orbital, as between the atoms. Most metals' empty p shells aren't projected on, so their neighbours' counts and shares take in part of that weight.", "The empty d shell of Ca is projected on for the shares, and not for the counts.", "The d shells of Ca and U are wide enough to take in part of the neighbours' states, so their weight in the filled states can be too high.", "These states are calculated without spin–orbit coupling, which would split Rb 4p.", "The remaining notes are on the crystal's structure and ground state.", "The ground state's two gaps alone don't show whether spin–orbit coupling has inverted the bands.", "With spin–orbit coupling a gap in r²SCAN+rVV10 is usually too narrow, unless the bands are inverted, so it needn't be nearer the real one than the gap without."], "caution": "The crystal's structure or ground state is in some doubt; see the notes after the results.", "structure": {"cell": {"a": 10.358}, "sites": [["Rb", "8c", 0.25, 0.25, 0.25], ["Ca", "2a", 0, 0, 0], ["U", "6b", 0, 0.5, 0.5], ["S", "12d", 0.25, 0, 0.5], ["S", "12e", 0.2647, 0, 0]], "relaxed_in": "r²SCAN+rVV10", "starting_structure": "a calculated one from the Alexandria database"}, "values": {"filled_shells": {"Rb 4p": {"electrons_per_atom": 6.0, "centre_eV": -10.19, "lower_mark_eV": -10.3, "upper_mark_eV": -10.1}, "U 6d": {"electrons_per_atom": 3.0, "centre_eV": null, "lower_mark_eV": null, "upper_mark_eV": -2.1}, "U 5f": {"electrons_per_atom": 2.8, "centre_eV": -1.65, "lower_mark_eV": -2.5, "upper_mark_eV": -0.9}, "S 3p": {"electrons_per_atom": 4.5, "centre_eV": -2.07, "lower_mark_eV": -3.4, "upper_mark_eV": -0.8}}, "shares_within_0.3_eV_of_the_valence_band_top_percent": {"S 3p": 93, "U 5f": 6, "the rest": 1}, "shares_within_0.3_eV_of_the_conduction_band_bottom_percent": {"U 5f": 95, "S 3p": 3, "U 6d": 1, "the rest": 1}, "shares_of_the_highest_filled_state_percent": {"S 3p": 100}, "shares_of_the_lowest_empty_state_percent": {"U 5f": 98, "the rest": 2}}, "ground_state": {"method": "r²SCAN+rVV10", "program": "our DFT code", "energy_above_hull_meV_per_atom": 62, "magnetic_order": "none"}, "notes_on_the_results": {"notes": ["Part of U 6d lies far down, among the s bands, which pull its lower mark down to −12.1 eV, and can pull its centre too, which comes out at −4.75 eV, so neither is given as a value.", "The highest energy at which Rb 4p holds most of the states is −10.07 eV, and the next band begins 5.90 eV above that.", "The remaining notes are on the crystal's structure and ground state.", "At its size, the gap in r²SCAN+rVV10 is typically 20 to 40% too narrow, by our tests, and can be under half the real one."]}, "run_times": {"this_property": ["Our DFT code, r²SCAN+rVV10 single point with density of states, 2 runs (20 atoms, 4×4×4 k-mesh, 8×8×8 k-mesh for the density of states): 34 to 35 s each on 16 vCPUs (Intel Xeon).", "Of these, the runs added for the analysis of the shells (methods run: r²SCAN+rVV10) used 9.3 vCPU-minutes.", "Of these, the runs added for the analysis of the band edges (methods run: r²SCAN+rVV10) used 9.1 vCPU-minutes.", "A calculation may also rest on runs that weren't added for it."]}}